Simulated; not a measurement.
{"formula": "Y2Ga3Si2", "space_group": "C2/m", "property": "electric field gradients and quadrupole couplings", "method": {"name": "r²SCAN", "program": "dft", "known_error": "In our tests on 74 crystals, 83 quadrupole couplings of various elements lay typically 10% from the measured ones, and within 25% four times in five, though small ones can be far off."}, "notes": ["The gradients are for atoms at rest. Vzz is the tensor's principal value of largest size. A coupling is the size of eQVzz/h, for the isotope's tabulated quadrupole moment Q (Stone, IAEA, INDC(NDS)-0833, 2021). A site's number counts its element's sites in the structure's order."], "caution": "Some of these results are doubtful; see the notes after them.", "structure": {"cell": {"a": 10.278, "b": 4.037, "c": 6.605, "beta": 101.73}, "sites": [["Y", "4i", 0.3811, 0, 0.6861], ["Ga", "2a", 0, 0, 0], ["Ga", "4i", 0.304, 0, 0.1412], ["Si", "4i", 0.0929, 0, 0.6346]], "relaxed_in": "r²SCAN", "starting_structure": "a calculated one from the Alexandria database"}, "values": {"sites": {"Y": {"Vzz_1e21_V_per_m2": 2.17, "asymmetry": 0.6}, "Ga1": {"Vzz_1e21_V_per_m2": 7.27, "asymmetry": 0.54, "Vzz_axis": "at 48° to its shortest bond (to Si)", "isotope": "69Ga", "quadrupole_coupling_size_MHz": 30.1, "highest_NQR_line_MHz": 15.7}, "Ga2": {"Vzz_1e21_V_per_m2": -2.63, "asymmetry": 0.4, "Vzz_axis": "at 88° to its shortest bond (to Si)", "isotope": "69Ga", "quadrupole_coupling_size_MHz": 10.9, "highest_NQR_line_MHz": 5.59}, "Si": {"Vzz_1e21_V_per_m2": 1.74, "asymmetry": 0.91}}}, "ground_state": {"method": "r²SCAN", "program": "dft", "energy_above_hull_meV_per_atom": 82, "magnetic_order": "none"}, "notes_on_the_results": {"notes": ["By Löwdin's projections, Ga1's p orbital along the axis of Vzz holds 0.52 electrons, and the two across it 0.71 each on average; Ga2's p orbital along the axis of Vzz holds 0.79 electrons, and the two across it 0.66 each on average. These counts move charge from anions to cations, so they compare only between sites with like neighbours, and to about 0.03 electron. In our tests an imbalance of under 0.2 electron followed the gradient poorly.", "At Y and Si, a coarser mesh of k-points may change the gradient by up to a quarter, or by 0.04 × 10²¹ V/m² where it is small.", "Where the asymmetry is near 1, Vzz's sign and axis say little."]}, "run_times": {"this_property": ["r²SCAN single point with electric field gradients, 2 runs (7 atoms): 12 s (1,536 k-points) and 23 s (3,200 k-points) on 16 vCPUs (AMD EPYC).", "r²SCAN single point (7 atoms, 750 k-points): 10 s on 16 vCPUs (AMD EPYC).", "Together these used 12 vCPU-minutes."]}}